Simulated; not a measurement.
{"formula": "Sr2CaAl", "space_group": "P4mm", "property": "electric field gradients and quadrupole couplings", "method": {"name": "r²SCAN", "program": "dft", "known_error": "These runs use the DFT code's usual PAW data, as the ground state did."}, "notes": ["The gradients are for atoms at rest. Vzz is the tensor's principal value of largest size. A coupling is the size of eQVzz/h, for the isotope's tabulated quadrupole moment Q (Stone, IAEA, INDC(NDS)-0833, 2021). A site's number counts its element's sites in the structure's order.", "The gradients are those of the magnetic state, whose order, uneven filling of the orbitals or slight distortion can give a site a gradient or an asymmetry that the structure's symmetry forbids. Where it makes a site's atoms differ, the largest is given. An NQR line leaves out the hyperfine field of that order, which would split it."], "caution": "Some of these results are doubtful; see the notes after them.", "structure": {"cell": {"a": 3.899, "c": 10.457}, "sites": [["Sr", "1a", 0, 0, 0], ["Sr", "1b", 0.5, 0.5, 0.3343], ["Ca", "1a", 0, 0, 0.639], ["Al", "1b", 0.5, 0.5, 0.8029]], "relaxed_in": "r²SCAN", "starting_structure": "a calculated one from the Alexandria database"}, "values": {"sites": {"Sr1": {"Vzz_1e21_V_per_m2": -1.91, "asymmetry": 0.0, "isotope": "87Sr", "quadrupole_coupling_size_MHz": 14.1, "highest_NQR_line_MHz": 2.35}, "Sr2": {"Vzz_1e21_V_per_m2": -2.05, "asymmetry": 0.0, "isotope": "87Sr", "quadrupole_coupling_size_MHz": 15.1, "highest_NQR_line_MHz": 2.52}, "Ca": {"Vzz_1e21_V_per_m2": 0.41, "asymmetry": 0.0, "isotope": "43Ca", "quadrupole_coupling_size_MHz": 0.403, "highest_NQR_line_MHz": 0.086}, "Al": {"Vzz_1e21_V_per_m2": -1.23, "asymmetry": 0.0, "Vzz_axis": "along c", "isotope": "27Al", "quadrupole_coupling_size_MHz": 4.36, "highest_NQR_line_MHz": 1.31}}}, "ground_state": {"method": "r²SCAN", "program": "dft", "energy_above_hull_meV_per_atom": null, "magnetic_order": "antiferromagnetic"}, "notes_on_the_results": {"notes": ["At Sr1, Sr2 and Ca, a coarser mesh of k-points may change the gradient by up to a quarter, or by 0.04 × 10²¹ V/m² where it is small.", "The remaining notes are on the crystal's structure and ground state.", "Only some starts reach its moments, and DFT often gives such a metal moments that the real one lacks, so this one's may not be real.", "We don't give the energy above the hull, which is in doubt."]}, "run_times": {"this_property": ["r²SCAN single point with electric field gradients, 3 runs (8 atoms, 1,350 k-points, spin-polarised): 2.6 to 5.4 min each on 4 vCPUs (Intel Xeon), summing to 13 min.", "r²SCAN search for the lowest filling of the orbitals with electric field gradients (8 atoms, 1,350 k-points, spin-polarised): 9.6 min on 4 vCPUs (Intel Xeon).", "r²SCAN single point with electric field gradients on a coarser k-mesh as a check, 3 runs (8 atoms, 576 k-points, spin-polarised): 65 to 80 s each on 4 vCPUs (Intel Xeon), summing to 3.7 min.", "r²SCAN search for the lowest filling of the orbitals with electric field gradients on a coarser k-mesh as a check (8 atoms, 576 k-points, spin-polarised): 7.6 min on 4 vCPUs (Intel Xeon).", "Together these used 2.3 vCPU-hours."]}}